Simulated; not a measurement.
{"series": "Pb through openings in monolayer 1H-WSe₂", "what_changes": "the opening", "about": "These values are gathered from the members' own records, and the series may have further members that aren't given here. A pair of members is compared in the methods that have both. The methods disagree on it if two put it in opposite orders, each by more than any stated margin, and it's otherwise too close to tell if one is within that margin. Signs are counted likewise. A percentage is null where the mean size is within the margin. Agreement between methods doesn't show that they're right.", "quantities": [{"quantity": "the barrier for one neutral atom to pass through, from where it lands on the upper face (0 where it falls into the opening; a low one can hide a deep trap, as it leaves out the energy to get away), in eV", "methods_and_checks": ["Plane-wave PAW DFT in our DFT code, on a neutral, free-standing sheet. r²SCAN+rVV10 (in TaS₂ and NbS₂, rev-vdW-DF2) relaxed the minima and paths, which the learned potential PET-MAD-S 1.6 proposed, and the other functionals are single points at its structures. The barriers are unchecked, as we found no measured one for a metal's passage through a known opening. Against related measurements, mostly on supported sheets or bulk crystals, r²SCAN+rVV10 missed two of our marks. Taking a top under the free atom's energy plus 0.3 eV as passable, it gave 4 of 5 reported outcomes (3 of them inferred with DFT's help), but not the only one that was blocked, Au at bilayer silica. For K on graphene it gave a binding 46% (0.46 eV) stronger, and a height just over 7% lower, than those on graphite, against marks of 25% and 7%. It met our marks on 6 bond lengths in graphene's holes (1.2% off on average; 4 are EXAFS fits of N-doped carbon powders) and on adatoms' sites and magnetism (5 of 6 right, but not Co's site). The search can miss a lower path or minimum. A second one, with other random starts and twice the effort, moved 5 of 58 random cases' barriers by over 0.1 eV: one down by 0.4 eV (53%), and four up by 8 to 14%. Another learned potential led DFT to a barrier over 0.1 eV lower in 2 of 27 (by 4 to 5%), and to such a deeper minimum in 1 of 28 (by 7% of its binding). Cells about twice as large moved 10 barriers by 0.05 eV on average (1.5% of their mean, but 45% of the smallest), and their binding energies by up to 7%, though the cases that depend most on the k-mesh weren't among them. In 4 cases VASP, on the same structures, differed by up to 0.02 eV in the barrier (at most 8%) and up to 0.13 eV in the binding energy (29% of that one)."], "members": [{"member": "O in place of one Se of the upper face", "note": "In r²SCAN+rVV10 the cell's moment is 2 μB at the upper landing and 0 at the top, so the barrier assumes that the spin changes freely on the way.", "r²SCAN+rVV10": 5.93, "HSE06+rVV10": 5.55, "rev-vdW-DF2": 5.77, "RPBE": 6.0}, {"member": "no defect", "note": "In r²SCAN+rVV10 the cell's moment is 2 μB at the upper landing and 0 at the top, so the barrier assumes that the spin changes freely on the way.", "r²SCAN+rVV10": 6.45, "HSE06+rVV10": 6.09, "rev-vdW-DF2": 6.22, "RPBE": 6.76}, {"member": "one Se vacancy in the upper face", "r²SCAN+rVV10": 7.19, "HSE06+rVV10": 7.15, "rev-vdW-DF2": 6.99, "RPBE": 7.07}, {"member": "one W vacancy", "note": "A trap lies on the path, out of which the atom has to climb about 1.6 eV in r²SCAN+rVV10, more than the barrier from above. On the way from below the atom meets a trap, out of which it has to climb about 1.6 eV in r²SCAN+rVV10, more than the barrier from that side. In r²SCAN+rVV10 the cell's moment is 0 μB at the upper landing and 2 at the top, so the barrier assumes that the spin changes freely on the way. In r²SCAN+rVV10 the opening holds the atom 2.5 eV more tightly than the perfect sheet does, so getting away costs more than passing.", "r²SCAN+rVV10": 1.31, "HSE06+rVV10": 1.09, "rev-vdW-DF2": 1.25, "RPBE": 1.47}, {"member": "two Se vacancies, one in each face and as close as they can be", "r²SCAN+rVV10": 3.57, "HSE06+rVV10": 3.31, "rev-vdW-DF2": 3.62, "RPBE": 3.89}, {"member": "two neighbouring Se vacancies in the upper face", "r²SCAN+rVV10": 5.95, "HSE06+rVV10": 6.07, "rev-vdW-DF2": 5.73, "RPBE": 5.71}, {"member": "a vacancy of one W and three of its Se neighbours (cut from the upper face)", "note": "In r²SCAN+rVV10 the opening holds the atom 2.1 eV more tightly than the perfect sheet does, so getting away costs more than passing.", "r²SCAN+rVV10": 1.25, "HSE06+rVV10": 1.15, "rev-vdW-DF2": 1.16, "RPBE": 1.18}, {"member": "two neighbouring empty Se columns", "note": "In r²SCAN+rVV10 the opening holds the atom 2.6 eV more tightly than the perfect sheet does, so getting away costs more than passing.", "r²SCAN+rVV10": 2.27, "HSE06+rVV10": 1.87, "rev-vdW-DF2": 2.28, "RPBE": 2.65}, {"member": "a vacancy of one W and all its six Se neighbours", "note": "From above the atom relaxes as far as it does from below, so no barrier was found on the way in. What holds it back is the depth of its minimum. In r²SCAN+rVV10 the opening holds the atom 5.4 eV more tightly than the perfect sheet does, so getting away costs more than passing. ", "r²SCAN+rVV10": 0.0}], "agreement": {"margin": 0.1, "all methods": {"on_each_member's_sign": {"agree": 8, "disagree": 0}, "on_each_pair's_order": {"agree": 25, "disagree": 1, "too_close_to_tell": 2}}, "HSE06+rVV10 against r²SCAN+rVV10": {"on_each_member's_sign": {"agree": 8, "disagree": 0}, "on_each_pair's_order": {"agree": 25, "disagree": 0, "too_close_to_tell": 3}, "mean_difference": -0.205, "mean_absolute_difference_as_percent_of_the_mean_size": 5.5, "mean_absolute_difference_in_changes_between_members_as_percent_of_their_mean_size": 7.6}, "rev-vdW-DF2 against r²SCAN+rVV10": {"on_each_member's_sign": {"agree": 8, "disagree": 0}, "on_each_pair's_order": {"agree": 26, "disagree": 0, "too_close_to_tell": 2}, "mean_difference": -0.113, "mean_absolute_difference_as_percent_of_the_mean_size": 3.0, "mean_absolute_difference_in_changes_between_members_as_percent_of_their_mean_size": 4.5}, "RPBE against r²SCAN+rVV10": {"on_each_member's_sign": {"agree": 8, "disagree": 0}, "on_each_pair's_order": {"agree": 26, "disagree": 0, "too_close_to_tell": 2}, "mean_difference": 0.101, "mean_absolute_difference_as_percent_of_the_mean_size": 4.9, "mean_absolute_difference_in_changes_between_members_as_percent_of_their_mean_size": 9.6}}}, {"quantity": "the atom's binding energy in the deepest minimum that was found at the opening with the sheet's atoms in their places, from the free atom (positive where it binds), in eV", "methods_and_checks": ["Plane-wave PAW DFT in our DFT code, on a neutral, free-standing sheet. r²SCAN+rVV10 (in TaS₂ and NbS₂, rev-vdW-DF2) relaxed the minima and paths, which the learned potential PET-MAD-S 1.6 proposed, and the other functionals are single points at its structures. The barriers are unchecked, as we found no measured one for a metal's passage through a known opening. Against related measurements, mostly on supported sheets or bulk crystals, r²SCAN+rVV10 missed two of our marks. Taking a top under the free atom's energy plus 0.3 eV as passable, it gave 4 of 5 reported outcomes (3 of them inferred with DFT's help), but not the only one that was blocked, Au at bilayer silica. For K on graphene it gave a binding 46% (0.46 eV) stronger, and a height just over 7% lower, than those on graphite, against marks of 25% and 7%. It met our marks on 6 bond lengths in graphene's holes (1.2% off on average; 4 are EXAFS fits of N-doped carbon powders) and on adatoms' sites and magnetism (5 of 6 right, but not Co's site). The search can miss a lower path or minimum. A second one, with other random starts and twice the effort, moved 5 of 58 random cases' barriers by over 0.1 eV: one down by 0.4 eV (53%), and four up by 8 to 14%. Another learned potential led DFT to a barrier over 0.1 eV lower in 2 of 27 (by 4 to 5%), and to such a deeper minimum in 1 of 28 (by 7% of its binding). Cells about twice as large moved 10 barriers by 0.05 eV on average (1.5% of their mean, but 45% of the smallest), and their binding energies by up to 7%, though the cases that depend most on the k-mesh weren't among them. In 4 cases VASP, on the same structures, differed by up to 0.02 eV in the barrier (at most 8%) and up to 0.13 eV in the binding energy (29% of that one)."], "members": [{"member": "O in place of one Se of the upper face", "r²SCAN+rVV10": 1.09, "HSE06+rVV10": 1.11, "rev-vdW-DF2": 1.11, "RPBE": 0.35}, {"member": "no defect", "r²SCAN+rVV10": 0.92, "HSE06+rVV10": 0.95, "rev-vdW-DF2": 0.94, "RPBE": 0.42}, {"member": "one Se vacancy in the upper face", "r²SCAN+rVV10": 3.03, "HSE06+rVV10": 3.38, "rev-vdW-DF2": 2.91, "RPBE": 2.02}, {"member": "one W vacancy", "r²SCAN+rVV10": 3.39, "HSE06+rVV10": 4.14, "rev-vdW-DF2": 3.11, "RPBE": 2.03}, {"member": "two Se vacancies, one in each face and as close as they can be", "r²SCAN+rVV10": 2.7, "HSE06+rVV10": 3.01, "rev-vdW-DF2": 2.7, "RPBE": 1.81}, {"member": "two neighbouring Se vacancies in the upper face", "r²SCAN+rVV10": 3.07, "HSE06+rVV10": 3.41, "rev-vdW-DF2": 3.05, "RPBE": 2.14}, {"member": "a vacancy of one W and three of its Se neighbours (cut from the upper face)", "r²SCAN+rVV10": 3.02, "HSE06+rVV10": 3.34, "rev-vdW-DF2": 3.14, "RPBE": 2.29}, {"member": "two neighbouring empty Se columns", "r²SCAN+rVV10": 3.49, "HSE06+rVV10": 3.81, "rev-vdW-DF2": 3.28, "RPBE": 2.4}, {"member": "a vacancy of one W and all its six Se neighbours", "r²SCAN+rVV10": 6.35, "HSE06+rVV10": 6.7, "rev-vdW-DF2": 6.22, "RPBE": 5.39}], "agreement": {"margin": 0.1, "all methods": {"on_each_member's_sign": {"agree": 9, "disagree": 0}, "on_each_pair's_order": {"agree": 28, "disagree": 3, "too_close_to_tell": 5}}, "HSE06+rVV10 against r²SCAN+rVV10": {"on_each_member's_sign": {"agree": 9, "disagree": 0}, "on_each_pair's_order": {"agree": 32, "disagree": 0, "too_close_to_tell": 4}, "mean_difference": 0.31, "mean_absolute_difference_as_percent_of_the_mean_size": 10.3, "mean_absolute_difference_in_changes_between_members_as_percent_of_their_mean_size": 13.1}, "rev-vdW-DF2 against r²SCAN+rVV10": {"on_each_member's_sign": {"agree": 9, "disagree": 0}, "on_each_pair's_order": {"agree": 30, "disagree": 0, "too_close_to_tell": 6}, "mean_difference": -0.0667, "mean_absolute_difference_as_percent_of_the_mean_size": 3.4, "mean_absolute_difference_in_changes_between_members_as_percent_of_their_mean_size": 8.9}, "RPBE against r²SCAN+rVV10": {"on_each_member's_sign": {"agree": 9, "disagree": 0}, "on_each_pair's_order": {"agree": 28, "disagree": 2, "too_close_to_tell": 6}, "mean_difference": -0.912, "mean_absolute_difference_as_percent_of_the_mean_size": 30.3, "mean_absolute_difference_in_changes_between_members_as_percent_of_their_mean_size": 16.9}}}]}